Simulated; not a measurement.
{"formula": "BiSc2TaO8", "space_group": "Cmmm", "property": "spin–orbit splittings at the band edges", "method": {"name": "r²SCAN with spin–orbit coupling", "program": "dft", "known_error": "In our tests on 11 semiconductors with no atom heavier than tellurium, r²SCAN's split-off energies were typically 5% under the measured ones (in Carrier and Wei, arXiv:cond-mat/0403409), while its gaps are usually too narrow, and its spin splittings have had only one test against measurement (Sakano et al., arXiv:1205.3005)."}, "notes": ["The bands, and so the gap, were made self-consistent with spin–orbit coupling, with no atom moved.", "The crystal has an inversion, which with time reversal keeps every level twofold, so no band's spins are split."], "values": {"r²SCAN_gap_without_the_coupling_eV": 0.91, "r²SCAN_gap_with_the_coupling_eV": 0.95, "valence_top_at": "Γ", "conduction_bottom_at": "Γ", "valence_spin_splitting_meV": 0, "valence_spin_splitting_coefficient_α_eV_Å": 0, "conduction_spin_splitting_meV": 0, "conduction_spin_splitting_coefficient_α_eV_Å": 0}, "structure": {"cell": {"a": 6.67, "b": 6.898, "c": 6.452}, "sites": [["Bi", "2a", 0, 0, 0], ["Sc", "4l", 0, 0.5, 0.2584], ["Ta", "2d", 0, 0, 0.5], ["O", "4g", 0.3051, 0, 0], ["O", "4h", 0.2951, 0, 0.5], ["O", "8n", 0, 0.1911, 0.2641]], "relaxed_in": "r²SCAN", "starting_structure": "a calculated one from the Alexandria database"}, "ground_state": {"method": "r²SCAN", "program": "dft", "energy_above_hull_meV_per_atom": 59, "magnetic_order": "none"}, "notes_on_the_results": {"notes": ["Without the coupling, neither edge is a threefold level that lies clear of the other bands, so no split-off energy is given.", "The remaining notes are on the crystal's structure and ground state.", "At its size, the gap in r²SCAN is typically 20 to 40% too narrow, by our tests, and can be under half the real one."]}, "run_times": {"this_property": ["r²SCAN+SOC single point with band energies (12 atoms, 96 k-points, with a search for the band edges over many further k-points): 7 s on 16 vCPUs (AMD EPYC)."]}}